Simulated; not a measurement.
{"formula": "NiCr3(PO4)4", "space_group": "Pm", "property": "piezoelectric response", "method": {"name": "r²SCAN+U (U = 2.4 eV on Ni and 1 eV on Cr), from the Berry phases and stresses of strained cells, the Born charges and the vibrations at Γ, at 0 K, with those charges from Berry phases, and with the electronic permittivity in HSE06, in its magnetic order", "program": "dft", "known_error": "In our tests of r²SCAN on three crystals like wurtzite, d₃₃ was 2 to 20% from the measured one, and a soft crystal's coefficients, or those whose electrons' and atoms' parts largely cancel, can be much further off; none of those tests was on a magnet."}, "notes": ["Perturbation theory here doesn't take r²SCAN with spin, so the electronic permittivity, on which k² and g rest in part, is HSE06's. In our tests HSE06's electronic permittivity was 5% below the measured one in MnO, and 7 to 25% below PBEsol+U's in four oxides.", "The coefficients are the independent ones of one domain, in Voigt's notation, with x along a and y in the plane of a and b. e is for a held strain, and d for a free crystal. Both change sign in the inverted crystal.", "The remaining notes are on the crystal's structure and ground state.", "In our tests on oxides, the gap in r²SCAN with a U missed measured ones by 0.5 eV on average, and was about as often too wide as too narrow.", "r²SCAN+U can choose the wrong magnetic order, or give one to a crystal that really has none."], "values": {"largest_longitudinal_e_C_per_m2": 0.24, "largest_longitudinal_d_pC_per_N": 1.9, "largest_shear_d_pC_per_N": 4.3, "size_of_hydrostatic_d_pC_per_N": 0.3, "largest_longitudinal_g_mV_m_per_N": 24.4, "largest_thickness_coupling_k2_percent": 0.4, "largest_shear_thickness_coupling_k2_percent": 1.0, "largest_clamped_film_e31f_C_per_m2": 0.23, "largest_harvesting_figure_GPa": 0.7, "e_C_per_m2": {"e11": 0.02, "e12": 0.05, "e13": 0.01, "e15": 0.05, "e24": -0.17, "e26": 0.2, "e31": 0.06, "e32": -0.03, "e33": -0.05, "e35": 0.16}, "d_pC_per_N": {"d11": 0.1, "d12": 0.2, "d13": 0.0, "d15": 0.8, "d24": -2.5, "d26": 3.5, "d31": 0.5, "d32": -0.2, "d33": -0.5, "d35": 2.7}, "elastic_constants_GPa": {"C11": 163, "C12": 31.6, "C13": 55.4, "C22": 195, "C23": 23.1, "C33": 176, "C44": 68.8, "C55": 59.8, "C66": 57.9, "C15": 1.1, "C25": -0.2, "C35": 5.9, "C46": 1.0}}, "structure": {"cell": {"a": 4.692, "b": 5.639, "c": 9.756, "beta": 90.37}, "sites": [["Ni", "1a", 0.0305, 0, -0.0021], ["Cr", "1a", 0.4252, 0, 0.5012], ["Cr", "1b", 0.528, 0.5, 0.0453], ["Cr", "1b", 0.9223, 0.5, 0.5406], ["P", "1a", 0.5611, 0, 0.1843], ["P", "1a", 0.8638, 0, 0.6826], ["P", "1b", 0.0955, 0.5, 0.8627], ["P", "1b", 0.3586, 0.5, 0.359], ["O", "1a", 0.1809, 0, 0.6566], ["O", "1a", 0.2443, 0, 0.1679], ["O", "1a", 0.6506, 0, 0.3333], ["O", "1a", 0.7979, 0, 0.8318], ["O", "1b", 0.1462, 0.5, 0.7102], ["O", "1b", 0.2884, 0.5, 0.2074], ["O", "1b", 0.6769, 0.5, 0.3815], ["O", "1b", 0.7797, 0.5, 0.8922], ["O", "2c", 0.2574, 0.2942, 0.9389], ["O", "2c", 0.2071, 0.2897, 0.4364], ["O", "2c", 0.7047, 0.2154, 0.1058], ["O", "2c", 0.709, 0.2103, 0.6034]], "relaxed_in": "r²SCAN+U (U = 2.4 eV on Ni and 1 eV on Cr)", "starting_structure": "a calculated one from the Materials Project"}, "ground_state": {"method": "r²SCAN+U", "program": "dft", "energy_above_hull_meV_per_atom": 46, "magnetic_order": "antiferromagnetic"}, "notes_on_the_results": {"notes": ["For one entry of the Born tensor of the site P1, r²SCAN+U gives 1.31 e and HSE06 gives 4.04 e. So large a difference is rare in our runs, and either calculation's Born charges may be far off, as may any figure that rests on them.", "The longitudinal e is largest in size along (x, y, z) = (−0.40, 0.77, 0.50), at −0.24 C/m². Of that, −0.03 comes from the electrons with the atoms held, and −0.21 from the atoms' shifts, to which the vibration at 792 cm⁻¹ (64% O and 35% P, by kinetic energy) gives −0.23.", "A plate's most nearly longitudinal thickness vibration has a coupling k² of up to 0.4%, with the plate's normal along (x, y, z) = (−0.45, 0.70, 0.56). Along it, the static permittivity with the cell held is 8.5, and the stiffness against stretching is 167 GPa. A shear thickness vibration's k² is up to 1.0%, with the normal along (x, y, z) = (0.20, 0.90, 0.38). Its motion is along (x, y, z) = (0.95, −0.05, −0.30), with an e of 0.22 C/m² in size and a stiffness at zero field of 58.2 GPa. The static permittivity along that normal is 9.3.", "In a film that its substrate holds in the plane, the transverse coefficient e₃₁,f, which is the charge on its faces for a stretch in the plane, is up to 0.23 C/m² in size, with the film's normal along (x, y, z) = (−0.56, 0.82, 0.09). With that normal, e₃₁,f is +0.23 C/m² for a stretch along (x, y, z) = (0.72, 0.54, −0.43), against +0.02 for one across that. Of the +0.23, +0.08 comes from the electrons with the atoms held, and +0.15 from the atoms' shifts, to which the vibration at 792 cm⁻¹ (64% O and 35% P, by kinetic energy) gives +0.25. The harvesting figure e₃₁,f²/ε is up to 0.70 GPa, with the normal along (x, y, z) = (0.63, 0.78, 0.00), where the film's relative permittivity is 8.7.", "In size, the largest longitudinal d is 1.9 pC/N, along (x, y, z) = (−0.41, 0.77, 0.49). The largest voltage coefficient g of a plate with electrodes on its faces, which is d over the free crystal's permittivity, both along its normal, is 24.4 mV m/N, along (x, y, z) = (−0.42, 0.70, 0.57). The largest shear coefficient of any cut is 4.3 pC/N in size, with the field along b, and the shear in a plane that contains the field. The hydrostatic coefficient, which is the polarisation that an equal pressure on all sides gives, is 0.3 pC/N in size.", "A comparison in PBEsol, with a U of 2.8 eV on Cr and 6.2 eV on Ni, on the crystal relaxed again, gave no result. In PBEsol+U the least direct gap is only 0.21 eV, under our limit of 0.3 eV, below which the response to a field may not be converged. That relaxation, and any run in PBEsol with phonons or Berry phases, count in this record's times, but not in its values."]}, "run_times": {"this_property": ["r²SCAN+U finite-difference Γ-point phonons with their ground state (48 atoms, 96 k-points, spin-polarised): 5.3 h on 16 vCPUs (Intel Xeon).", "r²SCAN+U single point with Berry-phase polarisation, 98 runs (48 atoms, spin-polarised): from 52 s (112 k-points) to 11 min (200 k-points) on 16 vCPUs, summing to 5.0 h.", "HSE06 single point (48 atoms, 16 k-points, spin-polarised): 40 min on 16 vCPUs (Intel Xeon).", "HSE06 DFPT permittivity and Born charges with their ground state (48 atoms, 16 k-points, further k-points of its own for the field's response, spin-polarised): 20 min on 32 vCPUs (Intel Xeon).", "PBEsol+U single point, 8 runs (48 atoms, spin-polarised): from 12 s to 2.0 min (both of those: 24 k-points) on 16 vCPUs, summing to 5.2 min.", "PBEsol+U search for the lowest filling of the orbitals (48 atoms, 9 k-points, spin-polarised, light settings): 3.0 min on 4 vCPUs (AMD EPYC).", "PBEsol+U relaxation (48 atoms, 45 k-points, spin-polarised, 7 steps): 1.8 min on 16 vCPUs (Intel Xeon).", "PBEsol+U single point with band energies, 3 runs (48 atoms, 96 k-points, spin-polarised): from 33 s (bands at 10 k-points) to 3.7 min (bands at 50 k-points) on 16 vCPUs, summing to 7.0 min.", "Together these used 189 vCPU-hours."]}}